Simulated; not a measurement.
{"material": "amorphous SiO₂/largely crystalline HfO₂ with an oxide layer of 75% Zr and 25% Nb", "family": "dipole layers between amorphous silica and largely crystalline hafnia", "design": {"dopant": "Nb", "codopant": "Zr", "share": 75}, "added_cations_1e14_per_cm2": {"Nb": 1.81, "Zr": 5.44}, "method": "Learned potentials made this structure. NEP89 quenched the two films, and PET-MAD relaxed them, and then, with every mass set to 25 u, melted the middle of the stack at 5000 K, held it at 3200 K for 4.5 ps, cooled it to 1400 K in 9 ps and then to 100 K, and relaxed it. r²SCAN at 500 eV (PAW, Γ point, dipole correction) then relaxed it for up to 12 steps, towards 0.12 eV/Å. Atoms tagged 0 stayed where the potentials put them, and those tagged 2 moved as one body. The undoped stacks' and crystalline oxides' values were calculated beforehand in the DFT code, with the same PAW files. A threshold shift is the vacuum step of a blank, which is the same stack with a layer of HfO₂, less this stack's.", "check_against_measurements": "This method missed its check: for six elements, differences between mean shifts were 0.32 V off, where 0.25 was allowed and predicting no change gives 0.44. That supports a large change's direction, and not its size. The other quantities are unchecked. No measured shift was compared for Nb. No measured shift was compared for Zr.", "limits": "There is no silicon channel, gate metal or fixed charge, and the layer was put at the interface by hand. The potentials have no explicit long-range electrostatics. PET-MAD's energies favour large dipoles more than r²SCAN's do, so it probably exaggerates differences between layers. The slab's free faces can set its gap. The melt's height is fixed by an assumed volume for each oxide, which the added thickness mostly repeats.", "note": "This is one small glass. Its step scatters from glass to glass by 0.6 to 1.2 V, depending on the layer, so only the mean of many is a prediction. A state's shares are as the DFT code divides it among the atoms, and another division would give other shares.", "zero_of_the_shifts": "The blank only adds HfO₂ to HfO₂, which should shift nothing, yet its vacuum step lies 0.26 ± 0.05 V from that of the stack with no layer, for an unknown cause. So the zero of these shifts is unsure by about that much, and those from the blank were mostly more negative than the measured ones. This layer's mean shift is negative from the blank and positive from the stack with no layer, so the calculation doesn't show which way it moves a threshold.", "threshold_shift_of_all_cells_V": {"mean": -0.087, "standard_error": 0.065, "cells": 128, "mean_from_the_stack_with_no_layer": 0.178}, "r2SCAN": {"vacuum_step_hafnia_less_silica_eV": -0.646, "slab_gap_eV": 3.071, "highest_filled_state_shares": {"Si": 0.0, "O": 0.94, "Hf": 0.05, "Zr": 0.0, "Nb": 0.0}, "lowest_empty_state_shares": {"Si": 0.01, "O": 0.33, "Hf": 0.04, "Zr": 0.03, "Nb": 0.6}, "threshold_shift_V": -0.595, "largest_force_left_eV_per_angstrom": 0.114, "dopants": {"Nb": {"effective_coordination_number": 5.73, "oxygen_bond_angstrom": 1.999, "share_of_its_oxygens_on_Si": 0.18, "share_of_its_oxygens_on_Hf": 0.73}, "Zr": {"effective_coordination_number": 4.63, "oxygen_bond_angstrom": 2.047, "share_of_its_oxygens_on_Si": 0.5, "share_of_its_oxygens_on_Hf": 0.41}}, "Si_O_Si_bridges": 40, "oxygens_on_one_Si": 16, "O_O_bonds": 0}, "structure_from_the_learned_potentials": {"cell_angstrom": [10.5, 10.5, 29.0], "elements": "Si Si O O O O Si Si O Si Si Si O O Si O O O O O Si Si Si O Si Si O O Si Si O Si O O O O O Si Si O O O O O O O O O O O Si O Si O O O Si O O O Si O O O O O O O O Si Si O O O O O Hf Hf Hf O O O Hf O O O O O Hf O Hf O Hf O O O O Hf O O Hf O Hf Hf Hf O O Hf Hf O Hf O O O O O Hf O O O O O Hf Hf Hf O Hf O Hf O O O O O O Hf O O O O O Hf O Hf Zr O O O O O O O O Zr O Zr Nb Zr Zr O O O O Nb O O O Zr O", "tags": "1110111010001000001010101001111100010000111001100100101001011110011001011121111112121222212121211222122211121122221211122121211222111122222211211111111111111111111111111", "positions_angstrom": [[4.108, 2.61, 11.671], [8.138, 1.018, 9.035], [2.312, 5.796, 9.513], [2.651, 1.291, 7.091], [4.989, 9.881, 10.88], [9.524, 7.434, 11.545], [5.812, 6.994, 13.569], [8.625, 1.405, 5.982], [4.529, 5.977, 13.794], [2.862, 2.906, 7.022], [1.826, 6.92, 8.374], [10.411, 3.842, 5.932], [2.992, 8.025, 18.363], [6.499, 3.457, 7.255], [7.624, 4.631, 7.299], [4.256, 3.054, 6.1], [7.015, 5.874, 6.475], [8.949, 10.359, 5.559], [7.12, 2.776, 14.072], [7.37, 8.236, 5.433], [9.493, 0.8, 11.657], [3.783, 0.12, 7.129], [2.818, 4.313, 9.868], [3.461, 9.398, 6.097], [7.942, 7.712, 11.55], [7.291, 8.768, 8.64], [8.755, 1.414, 7.625], [8.241, 2.606, 16.698], [7.074, 2.62, 12.489], [8.057, 3.84, 10.044], [7.966, 1.23, 12.18], [0.197, 4.841, 14.211], [2.096, 7.242, 5.228], [6.136, 8.044, 7.749], [7.091, 1.838, 5.495], [1.822, 5.078, 14.295], [9.135, 4.276, 6.845], [0.604, 6.722, 5.716], [6.324, 7.329, 6.286], [3.176, 3.6, 8.48], [5.625, 1.969, 12.014], [9.16, 6.094, 20.063], [9.656, 3.858, 10.226], [7.843, 4.937, 8.863], [9.776, 2.42, 5.35], [7.444, 7.93, 10.007], [1.156, 7.986, 9.371], [1.421, 3.504, 6.515], [3.222, 7.095, 7.551], [7.427, 3.914, 11.569], [3.409, 7.758, 6.073], [8.639, 8.682, 7.68], [9.5, 3.699, 16.636], [4.869, 7.239, 5.564], [2.356, 9.687, 10.924], [10.0, 7.893, 5.451], [8.78, 8.806, 6.032], [3.51, 1.479, 10.653], [7.026, 10.352, 8.887], [10.16, 3.613, 15.143], [0.191, 3.554, 11.417], [6.112, 0.132, 14.534], [1.649, 3.647, 10.778], [5.224, 0.85, 6.904], [3.758, 9.966, 8.59], [4.126, 4.021, 10.824], [6.907, 6.699, 12.381], [0.204, 5.249, 5.095], [0.657, 6.54, 7.333], [3.609, 10.377, 10.202], [5.748, 2.313, 6.383], [9.303, 0.522, 10.065], [0.175, 3.354, 17.694], [3.669, 2.463, 19.602], [7.954, 2.539, 23.9], [0.86, 0.701, 18.056], [7.25, 2.491, 18.632], [4.671, 4.201, 19.804], [4.716, 7.991, 19.682], [6.27, 9.542, 20.218], [9.391, 0.636, 14.496], [2.704, 6.043, 23.893], [10.432, 7.76, 19.702], [10.396, 2.542, 23.842], [9.034, 9.254, 19.846], [7.956, 6.037, 23.895], [2.697, 9.542, 23.897], [10.35, 7.794, 21.886], [9.1, 7.79, 23.472], [8.549, 1.018, 19.02], [6.514, 9.538, 22.372], [0.82, 2.468, 20.135], [9.101, 0.788, 23.474], [1.481, 7.286, 16.132], [7.627, 4.285, 22.083], [9.431, 8.493, 15.5], [1.031, 9.454, 20.263], [3.848, 0.79, 23.473], [5.1, 0.789, 21.888], [7.629, 0.786, 22.086], [2.181, 2.304, 18.063], [5.1, 7.788, 21.886], [3.848, 7.791, 23.47], [3.85, 4.291, 23.474], [7.495, 9.653, 18.604], [6.145, 2.562, 20.307], [5.796, 8.473, 17.929], [1.264, 6.043, 22.366], [2.502, 6.141, 17.884], [6.171, 4.308, 18.374], [6.514, 6.037, 22.371], [7.628, 7.79, 22.084], [5.1, 4.289, 21.889], [10.351, 0.79, 21.887], [1.205, 6.128, 20.322], [10.397, 6.042, 23.84], [7.75, 1.168, 15.269], [1.523, 8.08, 13.277], [2.315, 4.289, 18.753], [2.378, 7.794, 22.078], [2.379, 0.793, 22.081], [3.732, 9.557, 20.25], [6.513, 2.536, 22.373], [4.67, 0.679, 19.738], [1.261, 9.543, 22.367], [6.084, 0.863, 18.276], [10.342, 0.529, 19.784], [10.392, 9.543, 23.842], [1.265, 2.542, 22.369], [2.703, 2.542, 23.898], [0.227, 8.574, 17.828], [0.406, 6.062, 18.07], [8.633, 3.914, 19.254], [5.057, 8.452, 13.326], [5.139, 9.538, 23.84], [9.101, 4.287, 23.47], [5.145, 2.538, 23.846], [5.146, 6.042, 23.846], [7.949, 9.539, 23.905], [2.379, 4.292, 22.083], [6.467, 6.239, 20.125], [0.212, 4.431, 19.627], [10.351, 4.288, 21.884], [2.043, 9.562, 17.349], [2.895, 7.3, 14.706], [10.414, 4.554, 12.652], [3.543, 5.717, 16.212], [10.3, 10.005, 12.223], [10.451, 2.052, 11.961], [7.657, 9.135, 12.301], [3.806, 8.702, 15.809], [1.528, 10.106, 15.493], [8.34, 7.373, 17.943], [0.117, 9.558, 14.347], [4.013, 6.044, 19.415], [0.857, 8.422, 11.296], [9.904, 7.04, 16.56], [5.828, 8.931, 15.881], [3.465, 4.099, 14.836], [6.519, 7.281, 15.028], [7.485, 2.377, 9.611], [9.998, 6.144, 14.818], [3.557, 2.918, 13.164], [7.773, 5.706, 18.87], [8.792, 5.166, 16.924], [2.923, 2.915, 16.269], [3.341, 0.522, 18.005], [6.001, 10.11, 12.521], [7.507, 10.067, 16.571]]}, "structure_after_r2SCAN": {"cell_angstrom": [10.5, 10.5, 29.0], "elements": "Si Si O O O O Si Si O Si Si Si O O Si O O O O O Si Si Si O Si Si O O Si Si O Si O O O O O Si Si O O O O O O O O O O O Si O Si O O O Si O O O Si O O O O O O O O Si Si O O O O O Hf Hf Hf O O O Hf O O O O O Hf O Hf O Hf O O O O Hf O O Hf O Hf Hf Hf O O Hf Hf O Hf O O O O O Hf O O O O O Hf Hf Hf O Hf O Hf O O O O O O Hf O O O O O Hf O Hf Zr O O O O O O O O Zr O Zr Nb Zr Zr O O O O Nb O O O Zr O", "tags": "1110111010001000001010101001111100010000111001100100101001011110011001011121111112121222212121211222122211121122221211122121211222111122222211211111111111111111111111111", "positions_angstrom": [[4.237, 2.693, 11.56], [8.145, 1.02, 9.038], [2.28, 5.804, 9.518], [2.651, 1.291, 7.091], [4.966, 9.898, 10.912], [9.68, 7.529, 11.422], [6.103, 7.028, 13.52], [8.625, 1.405, 5.982], [4.853, 5.986, 13.657], [2.862, 2.906, 7.022], [1.826, 6.92, 8.374], [10.411, 3.842, 5.932], [3.343, 8.273, 18.211], [6.499, 3.457, 7.255], [7.624, 4.631, 7.299], [4.256, 3.054, 6.1], [7.015, 5.874, 6.475], [8.949, 10.359, 5.559], [7.177, 2.916, 14.023], [7.37, 8.236, 5.433], [9.558, 0.86, 11.645], [3.783, 0.12, 7.129], [2.867, 4.347, 9.846], [3.461, 9.398, 6.097], [8.104, 7.778, 11.47], [7.291, 8.768, 8.64], [8.755, 1.414, 7.625], [8.638, 2.812, 16.436], [7.165, 2.701, 12.454], [8.141, 3.841, 10.003], [8.04, 1.282, 12.21], [0.52, 5.08, 13.96], [2.096, 7.242, 5.228], [6.136, 8.044, 7.749], [7.091, 1.838, 5.495], [2.142, 5.313, 14.003], [9.135, 4.276, 6.845], [0.604, 6.722, 5.716], [6.324, 7.329, 6.286], [3.176, 3.6, 8.48], [5.75, 2.056, 11.907], [9.577, 6.358, 19.844], [9.75, 3.843, 10.091], [7.843, 4.937, 8.863], [9.776, 2.42, 5.35], [7.489, 7.902, 9.967], [1.264, 8.08, 9.314], [1.421, 3.504, 6.515], [3.222, 7.095, 7.551], [7.584, 3.971, 11.54], [3.409, 7.758, 6.073], [8.639, 8.682, 7.68], [9.898, 3.901, 16.386], [4.869, 7.239, 5.564], [2.315, 9.938, 10.864], [10.0, 7.893, 5.451], [8.78, 8.806, 6.032], [3.678, 1.584, 10.51], [7.026, 10.352, 8.887], [10.543, 3.837, 14.893], [0.276, 3.608, 11.313], [6.328, 0.232, 14.407], [1.75, 3.578, 10.72], [5.224, 0.85, 6.904], [3.758, 9.966, 8.59], [4.218, 4.128, 10.75], [7.18, 6.73, 12.342], [0.204, 5.249, 5.095], [0.657, 6.54, 7.333], [3.646, 10.466, 10.169], [5.748, 2.313, 6.383], [9.318, 0.551, 10.063], [0.561, 3.562, 17.443], [4.192, 2.833, 19.312], [8.444, 2.806, 23.654], [1.28, 0.957, 17.837], [7.719, 2.724, 18.377], [5.277, 4.517, 19.575], [5.075, 8.256, 19.492], [6.704, 9.827, 19.98], [9.666, 0.87, 14.372], [3.194, 6.31, 23.648], [10.879, 8.017, 19.472], [10.886, 2.809, 23.597], [9.465, 9.491, 19.629], [8.446, 6.304, 23.649], [3.188, 9.81, 23.652], [10.84, 8.061, 21.64], [9.591, 8.058, 23.227], [8.987, 1.228, 18.745], [7.004, 9.806, 22.127], [1.279, 2.702, 19.894], [9.592, 1.055, 23.229], [1.813, 7.498, 15.906], [8.117, 4.552, 21.838], [9.791, 8.742, 15.319], [1.479, 9.72, 20.009], [4.338, 1.057, 23.227], [5.59, 1.056, 21.642], [8.119, 1.053, 21.841], [2.585, 2.569, 17.887], [5.591, 8.055, 21.64], [4.338, 8.058, 23.224], [4.34, 4.558, 23.229], [7.932, 9.875, 18.393], [6.658, 2.828, 20.065], [6.165, 8.679, 17.776], [1.754, 6.31, 22.121], [2.86, 6.385, 17.703], [6.674, 4.548, 18.067], [7.004, 6.304, 22.126], [8.118, 8.057, 21.839], [5.59, 4.556, 21.644], [10.842, 1.057, 21.641], [1.661, 6.404, 20.07], [10.887, 6.31, 23.594], [7.996, 1.318, 15.131], [1.804, 8.259, 13.149], [2.573, 4.554, 18.502], [2.868, 8.061, 21.833], [2.869, 1.06, 21.836], [4.175, 9.864, 20.047], [7.003, 2.803, 22.127], [5.12, 0.976, 19.495], [1.752, 9.81, 22.122], [6.521, 1.134, 18.002], [10.773, 0.776, 19.554], [10.882, 9.81, 23.596], [1.755, 2.809, 22.124], [3.193, 2.81, 23.653], [0.628, 8.838, 17.595], [0.763, 6.336, 17.86], [9.088, 4.156, 19.009], [5.27, 8.457, 13.29], [5.629, 9.806, 23.595], [9.591, 4.554, 23.224], [5.635, 2.806, 23.601], [5.637, 6.31, 23.6], [8.44, 9.806, 23.66], [2.869, 4.559, 21.838], [6.87, 6.342, 19.911], [0.644, 4.679, 19.396], [10.841, 4.555, 21.639], [2.458, 9.828, 17.164], [3.238, 7.474, 14.51], [10.61, 4.751, 12.434], [3.821, 5.926, 15.996], [10.399, 10.082, 12.17], [10.464, 2.154, 11.934], [7.773, 9.221, 12.154], [4.11, 8.887, 15.693], [1.946, 10.404, 15.309], [8.713, 7.612, 17.7], [0.479, 9.852, 14.248], [4.427, 6.263, 19.147], [0.986, 8.508, 11.244], [10.294, 7.254, 16.323], [6.132, 9.054, 15.753], [3.763, 4.278, 14.626], [6.8, 7.351, 14.963], [7.509, 2.388, 9.611], [10.333, 6.386, 14.571], [3.687, 2.974, 13.047], [8.229, 5.934, 18.623], [9.208, 5.382, 16.686], [3.314, 3.137, 16.099], [3.763, 0.784, 17.835], [6.126, 10.191, 12.445], [7.849, 10.199, 16.351]]}, "run_times": ["melt and quench of 2 cells with the learned potential PET-MAD, 64 runs (169 atoms): 2,537 to 5,374 s each on 4 vCPUs (AMD EPYC, Intel Xeon).", "r²SCAN relaxation, 128 runs (169 atoms): 93 to 1,081 s each on 16 vCPUs (AMD EPYC, Intel Xeon).", "HSE06 single point, 4 runs (169 atoms): 486 to 819 s each on 16 vCPUs (AMD EPYC, Intel Xeon)."]}